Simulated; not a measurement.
{"material": "amorphous AlN", "defect": "Ru in place of Al", "method": "These results are calculated by density functional theory, in the hybrid HSE06 unless a key names another functional. The film is modelled by 6 periodic cells, with no surface, which were chosen from 12 for a low energy and a wide gap. First the learned potential PET-MAD-S 1.6 quenched them from the melt at about 100 K/ps, with springs to keep hot anions from pairing. r²SCAN then aged each by keeping whichever of over 100 local disturbances lowered it, and r²SCAN+rVV10 relaxed it to zero stress. Plain r²SCAN then relaxed its atoms once more. Each site is a random Al atom of a cell. The film only relaxes about the defect, and isn't melted or annealed with it, so an impurity that was there during growth may be bonded otherwise. Our plane-wave PAW DFT code relaxed each charge at fixed volume and spin, first in r²SCAN (500 eV) from distorted starts and from the neighbouring charges' structures, and then in HSE06 (450 eV) from the best of those, at the k-point (¼, ¼, ¼), with Γ too for the band edges. Spin–orbit coupling and zero-point motion are left out. Charged cells have Kumagai and Oba's correction, and vertical levels that of Gake et al., both in our own code, with the film's dielectric constants from perturbation theory in r²SCAN, at Γ in one to three of its cells.", "known_error": "In our tests, mostly on vacancies, H and main-group guests in oxides and nitrides, a site's thermodynamic level in HSE06 moved by 0.05 eV in VASP at the same structures (root mean square), by 0.2 in a cell four times as large, and by 0.2 with 60% more starts, which moved a mean of six sites by 0.1. Most hardly moved, and a few by 1 eV or more. Those starts moved HSE06's vertical levels by 0.4 eV, and formation energies in both HSE06 and r²SCAN by 0.2, apart from two sites in Si₃N₄. Where we compared them, HSE06's gaps of such cells lay from about 1.5 eV under measured ones (SiO₂ and AlN) to about 1 over (Nb₂O₅), so whether a level near an edge is in a real film's gap isn't settled.", "check_against_measurements": "We found no measured level of an identified defect in an amorphous nitride. In HSE06, eleven vertical levels in amorphous oxides were 0.9 eV from measured absorption, photoemission and detrapping energies (root mean square), which misses our bar of 0.6, though an absorption also has the attraction that these leave out. The error in a change was 1.2 eV, against 2.1 for predicting none. HSE06's thermodynamic levels in two silicate glasses failed against redox potentials in melts: under 80% of pairs were in order, and changes were worse than predicting none. A melt compensates each charge and these cells don't, and the errors follow the defect's charge, by about 1 eV for each unit.", "definitions": "A level is the Fermi level at which two relaxed charges are equal in energy, whatever barrier lies between them. A vertical level keeps the atoms of its first charge, and has no attraction between electron and hole. Each method's edges are its own highest filled and lowest empty levels of the same cell with nothing added. They can be tail states, and they and the film's own traps can lie on the miscoordinated atoms that a fast quench leaves. U is the level at which a charge gains an electron less that at which it loses one. It is given only at sites where every carrier is on or beside the defect, and the spin on the Ru changes in both steps with no bond between anions made or broken, so its mean needn't be the difference of the mean levels. A carrier counts as spread if under about half of it lies in a sphere of 15 atoms' volume. So small a cell can't hold a shallow, hydrogen-like state. A state with no unpaired electron is spin-restricted. Each method has its own state of each charge, which is the lowest that it found, except that one with a spread carrier has to be 0.7 eV lower to count, and one with a carrier trapped elsewhere 0.5 eV. Charges that weren't tried can be lower, as the film itself can trap further carriers. A bond is any contact within 0.45 Å of the covalent radii's sum that no third atom bridges at over 80°. Formation energies have the Fermi level at the method's own valence edge, and exchange atoms with hcp Ru and fcc Al. They leave out what the glass itself gained, where undoing the defect shows a gain. If the Ru held all the change, its formal valence would be the charge plus 3. An atom's spin or share is that in its Voronoi cell.", "charges_tried": ["+3", "+2", "+1", "0", "−1"], "site": "6 of 6", "place_angstrom": [7.67, 10.29, 2.05], "bonds_of_the_Al_that_was_there_in_r2scan": "N at 1.82, N at 1.88, N at 1.89, N at 2.10 Å", "the_host_cells_atoms_by_number_of_bonds_in_r2scan": {"Al": {"4": 51, "5": 3}, "N": {"3": 1, "4": 49, "5": 4}}, "structure_before_relaxing_made_from_the_r2scan_host": {"lattice_angstrom": [[10.345, -0.01, -0.03], [-0.01, 10.449, 0.136], [-0.03, 0.136, 10.866]], "positions_angstrom": {"Al1": [2.64, 5.75, 8.43], "Al2": [3.62, 6.28, 2.15], "Al3": [2.04, 7.48, 6.22], "Al4": [5.3, 8.12, 1.53], "Al5": [7.94, 7.96, 10.66], "Al6": [5.84, 3.14, 5.08], "Al7": [6.92, 2.48, 2.46], "Al8": [7.65, 4.36, 9.12], "Al9": [6.53, 1.86, 7.75], "Al10": [9.34, 6.82, 5.36], "Al11": [10.36, 9.59, 3.05], "Al12": [4.44, 0.67, 1.73], "Al13": [5.62, 0.11, 3.79], "Al14": [2.45, 4.37, 10.92], "Al15": [2.85, 9.92, 7.93], "Al16": [1.67, 7.42, 3.79], "Al17": [7.8, 7.5, 7.73], "Al18": [8.33, 1.03, 4.96], "Al19": [0.64, 2.03, 5.98], "Al20": [1.8, 2.66, 8.92], "Al21": [5.23, 5.73, 10.55], "Al22": [6.14, 2.59, 10.86], "Al23": [9.36, 6.73, 2.47], "Al24": [0.4, 8.05, 8.86], "Al25": [0.54, 1.56, 3.34], "Al26": [3.15, 2.39, 3.88], "Al27": [5.68, 9.65, 6.61], "Al28": [4.69, 4.04, 8.49], "Al29": [10.06, 10.11, 10.99], "Al30": [8.53, 9.84, 7.49], "Al31": [0.27, 9.4, 5.95], "Al32": [2.78, 9.32, 10.89], "Al33": [9.11, 4.09, 4.35], "Al34": [3.48, 5.15, 5.01], "Al35": [10.17, 5.59, 10.41], "Al36": [7.68, 0.61, 10.3], "Al37": [5.56, 6.44, 7.21], "Al38": [9.65, 2.34, 0.02], "Al39": [3.6, 1.76, 6.74], "Al40": [4.8, 7.65, 4.52], "Al41": [7.97, 4.5, 6.61], "Al42": [4.19, 0.7, 9.64], "Al43": [6.62, 5.7, 3.8], "Al44": [1.18, 4.6, 2.5], "Al45": [5.08, 8.02, 9.23], "Al46": [2.92, 10.09, 4.82], "Al47": [0.63, 4.9, 7.14], "Al48": [1.4, 7.38, 0.96], "Al49": [4.95, 3.97, 2.18], "Al50": [7.71, 8.61, 4.57], "Al51": [1.81, 1.55, 1.06], "Al52": [8.36, 4.76, 1.29], "Al53": [9.46, 1.95, 8.0], "N54": [5.98, 4.13, 9.87], "N55": [0.46, 7.91, 2.46], "N56": [3.27, 7.87, 1.24], "N57": [9.7, 2.33, 4.52], "N58": [6.03, 7.5, 10.78], "N59": [3.22, 0.49, 0.4], "N60": [3.07, 8.22, 4.76], "N61": [5.84, 9.87, 2.08], "N62": [0.7, 6.13, 8.79], "N63": [7.28, 4.28, 4.94], "N64": [0.55, 7.65, 5.19], "N65": [1.05, 10.38, 4.45], "N66": [7.84, 1.72, 0.98], "N67": [8.13, 6.94, 3.87], "N68": [2.37, 2.3, 5.52], "N69": [3.87, 0.68, 3.49], "N70": [0.99, 8.83, 10.5], "N71": [4.44, 6.21, 8.76], "N72": [2.98, 4.07, 9.14], "N73": [9.6, 5.1, 5.93], "N74": [1.31, 5.5, 0.75], "N75": [8.6, 8.37, 6.25], "N76": [0.31, 0.53, 1.61], "N77": [4.03, 4.94, 0.94], "N78": [1.45, 8.81, 7.45], "N79": [6.04, 1.22, 9.56], "N80": [8.82, 8.44, 8.93], "N81": [5.07, 6.1, 5.5], "N82": [7.96, 3.04, 7.82], "N83": [8.89, 6.48, 0.65], "N84": [5.23, 2.29, 1.53], "N85": [1.81, 2.74, 2.59], "N86": [3.94, 10.38, 6.47], "N87": [1.17, 2.86, 10.68], "N88": [6.04, 8.19, 7.69], "N89": [8.58, 10.01, 3.69], "N90": [6.69, 1.64, 4.13], "N91": [2.9, 1.29, 8.42], "N92": [3.86, 9.33, 9.39], "N93": [2.34, 5.64, 6.58], "N94": [5.27, 6.83, 2.89], "N95": [7.3, 5.74, 7.82], "N96": [5.13, 2.9, 6.97], "N97": [8.31, 9.46, 0.56], "N98": [9.69, 4.82, 2.73], "N99": [4.41, 3.75, 4.01], "N100": [9.81, 0.56, 6.61], "N101": [7.1, 0.41, 6.77], "N102": [9.38, 1.06, 9.64], "N103": [6.82, 4.38, 2.23], "N104": [5.96, 9.05, 4.88], "N105": [8.92, 4.17, 10.49], "N106": [0.53, 3.06, 7.61], "N107": [2.39, 5.72, 3.46], "Ru108": [7.67, 10.29, 2.05]}}, "gap_in_hse06_ev": 3.47, "gap_in_r2scan_ev": 2.75, "levels": [{"charges": "+3/+2", "above_valence_edge_in_hse06_ev": -0.53, "below_conduction_edge_in_hse06_ev": 4.0, "above_valence_edge_in_r2scan_ev": -0.8, "notes_on_hse06": ["Here it lies below the valence edge, so charge +3 is at best metastable."]}, {"charges": "+2/+1", "above_valence_edge_in_hse06_ev": 0.37, "below_conduction_edge_in_hse06_ev": 3.1, "above_valence_edge_in_r2scan_ev": 0.0}, {"charges": "+1/0", "above_valence_edge_in_hse06_ev": 1.36, "below_conduction_edge_in_hse06_ev": 2.11, "above_valence_edge_in_r2scan_ev": 0.94}, {"charges": "0/−1", "above_valence_edge_in_hse06_ev": 2.54, "below_conduction_edge_in_hse06_ev": 0.93, "above_valence_edge_in_r2scan_ev": 2.05}], "vertical_levels": [{"from_charge": "+3", "to_charge": "+2", "above_valence_edge_in_hse06_ev": 0.17, "below_conduction_edge_in_hse06_ev": 3.3}, {"from_charge": "+2", "to_charge": "+3", "above_valence_edge_in_hse06_ev": -1.11, "below_conduction_edge_in_hse06_ev": 4.58, "notes_on_hse06": ["Here it lies within the valence band."]}, {"from_charge": "+2", "to_charge": "+1", "above_valence_edge_in_hse06_ev": 1.35, "below_conduction_edge_in_hse06_ev": 2.12}, {"from_charge": "+1", "to_charge": "+2", "above_valence_edge_in_hse06_ev": -0.34, "below_conduction_edge_in_hse06_ev": 3.81, "notes_on_hse06": ["Here it lies within the valence band."]}, {"from_charge": "+1", "to_charge": "0", "above_valence_edge_in_hse06_ev": 2.16, "below_conduction_edge_in_hse06_ev": 1.31}, {"from_charge": "0", "to_charge": "+1", "above_valence_edge_in_hse06_ev": 0.61, "below_conduction_edge_in_hse06_ev": 2.86}, {"from_charge": "0", "to_charge": "−1", "above_valence_edge_in_hse06_ev": 3.35, "below_conduction_edge_in_hse06_ev": 0.12}, {"from_charge": "−1", "to_charge": "0", "above_valence_edge_in_hse06_ev": 1.5, "below_conduction_edge_in_hse06_ev": 1.97}], "u_by_charge_in_hse06_ev": {"+2": 0.9, "+1": 0.99, "0": 1.18}, "states_in_hse06": [{"charge": "+3", "unpaired_electrons": 2, "carriers": "on or beside the defect", "formation_energy_in_r2scan_ev": 4.73, "correction_included_in_hse06_ev": 2.03, "bonds_of_the_added_Ru": "N at 1.77, N at 1.86, N at 1.94, N at 2.10, N at 2.24 Å", "atoms_with_most_spin": [{"atom": "Ru108", "spin": 1.08}, {"atom": "N89", "spin": 0.32, "from_the_added_atom_angstrom": 1.8, "bonds": "Ru at 1.77, Al at 1.91, Al at 1.95 Å"}, {"atom": "N61", "spin": 0.18, "from_the_added_atom_angstrom": 1.9, "bonds": "Ru at 1.86, Al at 1.98, Al at 2.02, Al at 2.09 Å"}], "other_minima": [{"uncorrected_energy_over_this_in_hse06_ev": 0.03, "unpaired_electrons": 0}], "unpaired_electrons_tried_in_either_method": [0, 2], "starts": {"HSE06": 2, "r²SCAN": 19}, "largest_force_ev_per_angstrom": 0.009, "relaxed_positions_of_atoms_that_moved_over_0.15_angstrom": {"Al6": [5.52, 4.01, 5.41], "Al11": [10.56, 9.53, 2.96], "Al18": [8.31, 1.25, 5.26], "Al34": [3.2, 5.06, 5.05], "Al40": [4.8, 7.47, 4.59], "Al43": [6.78, 5.64, 3.57], "N81": [4.95, 5.87, 5.64], "N89": [8.66, 9.56, 3.37], "N90": [7.15, 1.18, 3.75], "N96": [5.08, 3.04, 7.04]}}, {"charge": "+2", "unpaired_electrons": 1, "carriers": "on or beside the defect", "lowest_of_the_charges_tried_at_fermi_levels": "below 0.37 eV", "formation_energy_in_r2scan_ev": 3.93, "correction_included_in_hse06_ev": 0.96, "bonds_of_the_added_Ru": "N at 1.76, N at 1.98, N at 2.00, N at 2.18, N at 2.26 Å", "atoms_with_most_spin": [{"atom": "Ru108", "spin": 0.62}, {"atom": "N89", "spin": 0.17, "from_the_added_atom_angstrom": 1.8, "bonds": "Ru at 1.76, Al at 1.90, Al at 1.93 Å"}], "unpaired_electrons_tried_in_either_method": [1, 3], "starts": {"HSE06": 1, "r²SCAN": 19}, "largest_force_ev_per_angstrom": 0.014, "relaxed_positions_of_atoms_that_moved_over_0.15_angstrom": {"Al6": [5.53, 4.0, 5.4], "Al11": [10.58, 9.52, 2.99], "Al18": [8.3, 1.23, 5.25], "Al34": [3.2, 5.03, 5.05], "Al40": [4.81, 7.47, 4.59], "Al43": [6.79, 5.65, 3.56], "N68": [2.41, 2.47, 5.52], "N81": [4.94, 5.86, 5.64], "N89": [8.72, 9.58, 3.47], "N90": [7.12, 1.2, 3.78], "N96": [5.08, 3.04, 7.04], "Ru108": [7.83, 10.39, 2.18]}}, {"charge": "+1", "unpaired_electrons": 0, "carriers": "on or beside the defect", "lowest_of_the_charges_tried_at_fermi_levels": "above 0.37 eV and below 1.36 eV", "formation_energy_in_r2scan_ev": 3.93, "correction_included_in_hse06_ev": 0.3, "bonds_of_the_added_Ru": "N at 1.93, N at 2.01, N at 2.03, N at 2.14, N at 2.26 Å", "other_minima": [{"uncorrected_energy_over_this_in_hse06_ev": 0.19, "unpaired_electrons": 2}], "unpaired_electrons_tried_in_either_method": [0, 2, 4], "starts": {"HSE06": 2, "r²SCAN": 15}, "largest_force_ev_per_angstrom": 0.019, "relaxed_positions_of_atoms_that_moved_over_0.15_angstrom": {"Al6": [5.54, 4.02, 5.38], "Al34": [3.19, 5.04, 5.04], "Al40": [4.82, 7.48, 4.59], "Al43": [6.8, 5.68, 3.54], "N68": [2.42, 2.5, 5.52], "N81": [4.92, 5.87, 5.65], "N89": [8.76, 9.92, 3.81], "N90": [7.03, 1.3, 3.78], "N96": [5.1, 3.04, 7.03], "Ru108": [7.81, 10.47, 2.22]}}, {"charge": "0", "unpaired_electrons": 1, "carriers": "on or beside the defect", "lowest_of_the_charges_tried_at_fermi_levels": "above 1.36 eV and below 2.54 eV", "formation_energy_in_r2scan_ev": 4.87, "bonds_of_the_added_Ru": "N at 2.04, N at 2.06, N at 2.13, N at 2.25, N at 2.26 Å", "atoms_with_most_spin": [{"atom": "Ru108", "spin": 0.75}], "other_minima": [{"uncorrected_energy_over_this_in_hse06_ev": 0.32, "unpaired_electrons": 1}, {"uncorrected_energy_over_this_in_hse06_ev": 0.36, "unpaired_electrons": 3}], "unpaired_electrons_tried_in_either_method": [1, 3, 5], "starts": {"HSE06": 3, "r²SCAN": 17}, "largest_force_ev_per_angstrom": 0.057, "relaxed_positions_of_atoms_that_moved_over_0.15_angstrom": {"Al6": [5.54, 4.01, 5.37], "Al13": [5.74, 0.02, 3.7], "Al34": [3.19, 5.04, 5.03], "Al38": [9.61, 2.4, -0.11], "Al40": [4.83, 7.48, 4.59], "Al43": [6.8, 5.68, 3.54], "N66": [7.86, 1.89, 0.77], "N68": [2.43, 2.5, 5.52], "N81": [4.92, 5.87, 5.65], "N89": [8.81, 9.87, 3.93], "N90": [7.05, 1.33, 3.77], "Ru108": [7.87, 10.52, 2.24]}}, {"charge": "−1", "unpaired_electrons": 2, "carriers": "on or beside the defect", "lowest_of_the_charges_tried_at_fermi_levels": "above 2.54 eV", "formation_energy_in_r2scan_ev": 6.92, "correction_included_in_hse06_ev": 0.06, "bonds_of_the_added_Ru": "N at 2.06, N at 2.17, N at 2.19, N at 2.25, N at 2.53 Å", "atoms_with_most_spin": [{"atom": "Ru108", "spin": 1.55}], "other_minima": [{"uncorrected_energy_over_this_in_hse06_ev": 0.15, "unpaired_electrons": 0}, {"uncorrected_energy_over_this_in_hse06_ev": 0.84, "unpaired_electrons": 4}], "unpaired_electrons_tried_in_either_method": [0, 2, 4], "starts": {"HSE06": 3, "r²SCAN": 17}, "largest_force_ev_per_angstrom": 0.038, "relaxed_positions_of_atoms_that_moved_over_0.15_angstrom": {"Al6": [5.54, 4.01, 5.37], "Al13": [5.73, -0.03, 3.67], "Al31": [0.19, 9.48, 5.78], "Al34": [3.18, 5.01, 5.05], "Al38": [9.62, 2.42, -0.12], "Al40": [4.82, 7.47, 4.59], "Al43": [6.81, 5.68, 3.53], "N61": [5.73, 9.79, 1.97], "N65": [1.24, 10.45, 4.46], "N66": [7.91, 1.97, 0.78], "N68": [2.44, 2.55, 5.53], "N81": [4.91, 5.85, 5.66], "N89": [9.0, 9.88, 4.13], "N90": [7.04, 1.27, 3.8], "N105": [8.96, 4.27, 10.36], "Ru108": [7.79, 10.33, 2.35]}}]}